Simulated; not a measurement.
{"formula": "La2Pd5Zn5", "space_group": "Pmmm", "property": "plasma frequency and Fermi velocity", "method": {"name": "r²SCAN", "program": "The DFT code and BoltzTraP2 26.3.1", "known_error": "In our tests on 28 metals, its plasma frequencies missed the measured ones by 13% in the median and were mostly too high, most of all in the magnets Fe and FeSn, at 1.7 and 2.6 times the measured."}, "notes": ["BoltzTraP2 interpolated the bands from 15795 irreducible k-points. The sums over the Fermi surface are at 300 K, without spin–orbit coupling. The plasma frequency is Drude's, unscreened. All electrons are taken to have one mean free path λ, which isn't calculated. Correlations that make electrons heavier are left out."], "values": {"plasma_frequency_eV": 4.54, "rms_fermi_velocity_1e5_m_per_s": 5.13, "resistivity_times_mean_free_path_1e-16_ohm_m2": 13.6, "lowest_plasma_frequency_eV": 3.58, "highest_plasma_frequency_eV": 5.92, "resistivity_times_mean_free_path_along_best_axis_1e-16_ohm_m2": 8.28, "resistivity_times_mean_free_path_along_worst_axis_1e-16_ohm_m2": 20.6}, "structure": {"cell": {"a": 4.315, "b": 5.33, "c": 9.434}, "sites": [["La", "1a", 0, 0, 0], ["La", "1g", 0, 0.5, 0.5], ["Pd", "1d", 0.5, 0, 0.5], ["Pd", "2q", 0, 0, 0.317], ["Pd", "2r", 0, 0.5, 0.1663], ["Zn", "1f", 0.5, 0.5, 0], ["Zn", "4v", 0.5, 0.2499, 0.2526]], "relaxed_in": "r²SCAN", "starting_structure": "a calculated one from the Alexandria database"}, "ground_state": {"method": "r²SCAN", "program": "dft", "energy_above_hull_meV_per_atom": 13, "magnetic_order": "none"}, "notes_on_the_results": {"notes": ["The plasma frequency is 5.92 eV along a, 3.75 along c and 3.58 along b, with a root mean square of 4.54. On their own k-mesh, these sums have 0.54 states per eV and atom at the Fermi level.", "The resistivity times λ is 8.28 × 10⁻¹⁶ Ω m² along a, 19.6 along c and 20.6 along b, with a harmonic mean of 13.6."]}, "run_times": {"this_property": ["r²SCAN single point with band energies, 34 runs (12 atoms, 210 k-points): from 11 s (bands at 72 k-points) to 46 s (bands at 1,108 k-points) on 16 vCPUs, summing to 19 min.", "BoltzTraP2, band interpolation and Boltzmann transport, 5 runs (12 atoms): from 4 s (8 bands, 416 irreducible k-points) to 55 s (8 bands, 2,880 irreducible k-points) on 4 vCPUs, summing to 78 s.", "BoltzTraP2, band interpolation and Boltzmann transport, 2 runs (12 atoms, 8 bands): 2.9 min (7,750 irreducible k-points) and 19 min (15,795 irreducible k-points) on 32 vCPUs (Intel Xeon).", "Together these used 17 vCPU-hours."]}}